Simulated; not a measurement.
{"formula": "BaHgSnS4", "space_group": "Ama2", "property": "phonon spectrum", "method": {"name": "harmonic phonons by finite displacements in r²SCAN+rVV10", "program": "Our DFT code for the forces and phonopy 4.13 for the interpolation, with our own scripts for the force constants and sums", "known_error": "In our tests of r²SCAN, 11 of 136 crystals with a measured structure had an imaginary mode, and in 7 crystals whose lowest mode was at 20i to 73i cm⁻¹, VASP's lay within 9 cm⁻¹ of it."}, "notes": ["The force constants are from frozen waves at 6 distinct wavevectors, on a superlattice that is at least 12 Å across.", "The LO–TO splitting is from Born charges and ε∞ found by perturbation theory in our DFT code with r²SCAN.", "The optical frequencies at Γ are without the shift of the longitudinal modes.", "The zone's boundary is listed only where a wave doubles the cell.", "The dispersion's lines are in the reciprocal axes of the conventional cell, and run from Γ up to the wave that doubles the primitive cell. A point with * is interpolated, which is least sure for the lowest branches, and can make a real mode imaginary. At ζ = 0 the longitudinal modes have their shift for that direction.", "A negative frequency is an imaginary one.", "Wavevectors q are in the reciprocal axes of the conventional cell. After ≡ comes the shortest equivalent one.", "The values leave out spin–orbit coupling.", "The remaining notes are on the crystal's structure and ground state.", "A measured crystal that otherwise matches it is reported with a distortion to a lower symmetry, which the calculated one lacks.", "The gap in r²SCAN+rVV10 is typically 20 to 30% too narrow, by our tests."], "caution": "Some of these results are doubtful; see the notes after them.", "values": {"has_imaginary_modes": true, "most_imaginary_frequency_cm-1": -13, "most_imaginary_at": "q = (0, 0, 1) ≡ (0, 1, 0)", "highest_frequency_cm-1": 394, "optical_frequencies_at_gamma_cm-1": [5, 16, 32, 43, 45, 48, 58, 65, 68, 74, 88, 91, 107, 120, 127, 151, 157, 158, 159, 161, 167, 176, 180, 184, 184, 196, 198, 216, 222, 290, 290, 319, 320, 334, 340, 342, 347, 381, 383], "highest_longitudinal_frequency_at_gamma_cm-1": 394, "frequencies_at_zone_boundary_cm-1": {"q = (0, 0, 1) ≡ (0, 1, 0)": [-13, 12, 34, 38, 45, 52, 54, 54, 59, 67, 68, 71, 88, 95, 97, 113, 125, 129, 132, 150, 156, 158, 159, 169, 181, 189, 190, 195, 195, 203, 221, 226, 293, 297, 322, 323, 333, 341, 345, 346, 385, 387], "q = (0, 1/2, 1/2)": [4, 11, 29, 35, 43, 50, 56, 61, 63, 66, 67, 74, 82, 89, 89, 99, 116, 123, 140, 146, 151, 156, 158, 168, 171, 186, 187, 187, 201, 204, 230, 231, 292, 295, 322, 331, 336, 339, 340, 344, 381, 389], "q = (1/2, 0, 1) ≡ (1/2, 1, 0)": [6, 6, 35, 35, 49, 49, 58, 58, 64, 64, 67, 67, 93, 93, 103, 103, 125, 125, 144, 144, 155, 155, 164, 164, 187, 187, 189, 189, 201, 201, 224, 224, 295, 295, 322, 322, 338, 338, 345, 345, 386, 386], "q = (1/2, 1/2, 1/2)": [9, 11, 28, 34, 50, 53, 55, 57, 64, 67, 71, 72, 83, 85, 93, 100, 114, 115, 142, 146, 152, 158, 159, 168, 172, 182, 187, 190, 202, 205, 230, 230, 293, 294, 322, 331, 336, 337, 343, 344, 382, 387], "q = (1/2, 0, 0)": [14, 14, 24, 24, 25, 25, 48, 48, 51, 51, 65, 65, 80, 80, 99, 99, 122, 122, 156, 156, 158, 158, 164, 164, 183, 183, 185, 185, 210, 210, 220, 220, 290, 290, 320, 320, 341, 341, 349, 349, 382, 382]}, "dispersion_cm-1": {"(ζ, 0, 0)": {"ζ = 0": [0, 0, 0, 16, 16, 32, 43, 45, 48, 59, 65, 68, 74, 88, 94, 107, 120, 127, 153, 157, 158, 159, 161, 167, 180, 184, 184, 189, 198, 216, 220, 222, 290, 290, 319, 320, 340, 342, 347, 351, 381, 383], "ζ = 1/4*": [10, 13, 15, 16, 28, 32, 36, 45, 54, 56, 62, 71, 74, 86, 95, 104, 121, 125, 154, 157, 157, 160, 161, 166, 181, 184, 185, 188, 202, 215, 219, 221, 290, 290, 319, 320, 340, 341, 348, 350, 381, 383], "ζ = 1/2": [14, 14, 24, 24, 25, 25, 48, 48, 51, 51, 65, 65, 80, 80, 99, 99, 122, 122, 156, 156, 158, 158, 164, 164, 183, 183, 185, 185, 210, 210, 220, 220, 290, 290, 320, 320, 341, 341, 349, 349, 382, 382]}, "(0, ζ, 0)": {"ζ = 0": [0, 0, 0, 5, 16, 32, 45, 47, 48, 58, 65, 68, 74, 91, 96, 107, 120, 128, 151, 157, 159, 161, 167, 169, 176, 180, 184, 196, 198, 208, 216, 224, 290, 299, 319, 323, 334, 340, 345, 347, 383, 393], "ζ = 1/2*": [-11, 13, 29, 29, 33, 36, 51, 51, 57, 59, 71, 75, 76, 90, 98, 106, 123, 128, 141, 155, 157, 159, 163, 167, 178, 186, 187, 191, 203, 204, 218, 225, 292, 298, 320, 324, 333, 343, 344, 346, 384, 390], "ζ = 1": [-13, 12, 34, 38, 45, 52, 54, 54, 59, 67, 68, 71, 88, 95, 97, 113, 125, 129, 132, 150, 156, 158, 159, 169, 181, 189, 190, 195, 195, 203, 221, 226, 293, 297, 322, 323, 333, 341, 345, 346, 385, 387]}, "(0, 0, ζ)": {"ζ = 0": [0, 0, 0, 5, 16, 33, 43, 45, 48, 58, 65, 69, 76, 88, 91, 107, 122, 127, 151, 158, 159, 161, 163, 167, 176, 180, 184, 186, 196, 198, 222, 235, 290, 295, 320, 334, 335, 340, 342, 347, 381, 394], "ζ = 1/2*": [8, 9, 31, 34, 46, 52, 58, 60, 61, 66, 72, 74, 80, 86, 88, 104, 109, 125, 144, 145, 153, 154, 154, 162, 179, 183, 187, 187, 203, 204, 227, 234, 292, 295, 325, 328, 337, 338, 341, 343, 382, 388], "ζ = 1": [-13, 12, 34, 38, 45, 52, 54, 54, 59, 67, 68, 71, 88, 95, 97, 113, 125, 129, 132, 150, 156, 158, 159, 169, 181, 189, 190, 195, 195, 203, 221, 226, 293, 297, 322, 323, 333, 341, 345, 346, 385, 387]}}, "density_of_states": {"bin_width_cm-1": 20, "percent_of_modes": [4, 6, 9, 10, 6, 4, 3, 11, 5, 9, 4, 5, 0, 0, 5, 0, 8, 6, 0, 5], "percent_imaginary": 0.8}, "mean_frequency_cm-1": null, "zero_point_energy_meV_per_atom": null, "vibrational_entropy_J_per_K_mol_atoms": null, "isochoric_heat_capacity_J_per_K_mol_atoms": null}, "structure": {"cell": {"a": 10.829, "b": 10.831, "c": 6.663}, "sites": [["Ba", "4a", 0, 0, 0], ["Hg", "4b", 0.25, 0.1749, 0.45], ["Sn", "4b", 0.25, 0.2875, 0.9853], ["S", "4b", 0.25, 0.0959, 0.7913], ["S", "4b", 0.25, 0.4477, 0.747], ["S", "8c", 0.079, 0.2658, 0.2151]], "relaxed_in": "r²SCAN+rVV10", "starting_structure": "a calculated one from the Materials Project"}, "ground_state": {"method": "r²SCAN+rVV10", "program": "our DFT code", "energy_above_hull_meV_per_atom": 4, "magnetic_order": "none"}, "notes_on_the_results": {"notes": ["There are imaginary modes at 1 of the 6 wavevectors that were calculated. The lowest calculated mode is 13i cm⁻¹ at the zone-boundary point q = (0, 0, 1) ≡ (0, 1, 0). It has 90% of its kinetic energy on Hg, and moves the atoms mostly along a. Hg moves furthest. So the crystal would probably distort at 0 K, unless zero-point motion prevents it. Heat can make such a structure stable, which harmonic phonons can't show.", "The sums over the modes don't count as values, since they need every mode to be real. With every imaginary mode, which is 0.8% of all, taken as a real one of the same size, the sums over the zone give a mean frequency of 168 cm⁻¹, a zero-point energy of 31.2 meV per atom, and at 298 K an entropy of 39.2 and a heat capacity of 23.2 J/(K·mol of atoms). The lowest gap in the spectrum runs from 235 to 290 cm⁻¹."]}, "run_times": {"this_property": ["Our DFT code, r²SCAN+rVV10 single point (14 atoms, 64 k-points): 27 s on 4 vCPUs (AMD EPYC).", "Our DFT code, r²SCAN+rVV10 single point, 107 runs: from 8 s (14 atoms, 64 k-points) to 35 s (28 atoms, 32 k-points) on 16 vCPUs (AMD EPYC), summing to 37 min.", "Our DFT code, r²SCAN DFPT permittivity and Born charges with their ground state (14 atoms, 48 k-points, further k-points of its own for the field's response): 34 s on 16 vCPUs (AMD EPYC).", "phonopy, phonon spectrum and thermal properties from given force constants (14 atoms): 2 s on 4 vCPUs (AMD EPYC).", "phonopy, phonon density of states from given force constants (14 atoms): 2 s on 4 vCPUs (AMD EPYC).", "phonopy, phonon dispersion from given force constants (14 atoms): 2 s on 4 vCPUs (AMD EPYC).", "Together these used 10 vCPU-hours."]}}